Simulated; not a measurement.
{"formula": "KNiF3", "space_group": "Pm-3m", "property": "lattice thermal conductivity", "of": {"temperature_K": 600}, "method": {"name": "the phonons' Boltzmann equation with three-phonon, four-phonon and isotope scattering but none by spins, and wave-like tunnelling between branches, on forces from r²SCAN+U", "program": "The DFT code, phono3py 4.13 and FourPhonon 1.3, with our own scripts for the force constants", "known_error": "In our tests near 300 K, some in PBEsol, crystals that were too anharmonic for this method or had imaginary modes came out at 0.3 to 4 times the measured value."}, "notes": ["The forces are those of the antiferromagnetic state that was calculated, at 0 K. Heat that the spins carry is left out, and so is their scattering of phonons. That scattering would lower the lattice's part, above all where the spins are disordered. In our test at 300 K, MnF₂, MnO and MnTe, and NiO and Fe₂O₃ with a U, came out at 0.7 to 1.4 times their measured conductivities, but Cr₂O₃ at 3.4 times.", "Wavevectors q are in the reciprocal axes of the conventional cell.", "The remaining notes are on the crystal's structure and ground state.", "In our tests on five chlorides and bromides, the gap in r²SCAN with a U was up to 1.5 eV too narrow. We have tested no fluoride, whose gap may be several eV too narrow.", "r²SCAN+U can choose the wrong magnetic order, or give one to a crystal that really has none."], "caution": "Some of these results are doubtful; see the notes after them.", "structure": {"cell": {"a": 4.016}, "sites": [["K", "1a", 0, 0, 0], ["Ni", "1b", 0.5, 0.5, 0.5], ["F", "3c", 0, 0.5, 0.5]], "relaxed_in": "r²SCAN+U (U = 2.4 eV on Ni)", "starting_structure": "a measured one from the Crystallography Open Database"}, "values": {"conductivity_W_per_m_K": null}, "ground_state": {"method": "r²SCAN+U", "program": "dft", "energy_above_hull_meV_per_atom": 0, "magnetic_order": "antiferromagnetic"}, "notes_on_the_results": {"notes": ["The conductivity isn't settled, since in displacements as large as thermal motion's at 600 K the cubic forces are 33.5% of the harmonic ones, and we trust force constants of the lattice at rest only up to 30%. The fitted force constants give no imaginary phonon.", "Its phonons' widths are on average 9.3% of their frequencies, where we trust this perturbation theory only up to 8%. Without four-phonon scattering, whose calculated rates are unsure once they are so high, the mean width would be 4.7%. The solution itself came to 2.21 W/(m K), as a mean over directions. That and the figures below may be far off, and count as no values. In our tests, crystals that were too anharmonic mostly came out at 0.4 to 0.9 times their measured conductivities, but CuI at 4 times. The force constants were fitted to the forces in 46 randomly displaced supercells, with Born charges found by perturbation theory with PBEsol+U, on the crystal as relaxed in that, with a U of 6.2 eV on Ni.", "The heat capacity is 3.09 MJ/(m³ K). In displacements as large as classical thermal motion's, the cubic forces are 34% of the harmonic ones. The strongest bonds set that figure, which says little of a loosely held atom. Over all the modes, most of which carry little heat, the phonons' widths are on average 9.3% of their frequencies, and would be 4.7% without four-phonon scattering. Four-phonon collisions make 32% of the scattering of those that carry the heat.", "Half of the heat is carried by phonons below 97 cm⁻¹, and nine tenths below 266, in a spectrum that reaches 540 and whose widest gap runs from 335 to 368. Half is carried by free paths of over 2.8 nm, in modes that hold 2.9% of the heat capacity. Half is carried by phonons that are faster than 2.9 km/s, and half by those that live longer than 0.92 ps. These medians follow whichever modes still carry the heat, so more scattering can raise them.", "By frequency, in steps of 50 cm⁻¹ from zero, the shares of the heat are 20, 32, 14, 11, 11, 6 and 2%, with 4% above 350. By branch, counted from the lowest at each wavevector, the first 6 carry 21, 19, 23, 1, 3 and 5%, and the other 9 together 29%.", "These are the 8 modes with the largest shares of the heat on this mesh of 2,197 wavevectors, each with its number of equivalent wavevectors, its frequency, speed and lifetime, and their joint share: branch 3 at q = (1/13, 0, 0), ×6, 40 cm⁻¹, 6.2 km/s, 8.3 ps, 5.8%; branch 3 at q = (1/13, 1/13, 0), ×12, 53 cm⁻¹, 5.8 km/s, 4.3 ps, 4.4%; branch 2 at q = (1/13, 1/13, 0), ×12, 34 cm⁻¹, 3.6 km/s, 6.2 ps, 2.6%; branch 3 at q = (1/13, 1/13, 1/13), ×8, 64 cm⁻¹, 5.6 km/s, 3.4 ps, 2.0%; branch 3 at q = (2/13, 1/13, 0), ×24, 84 cm⁻¹, 5.3 km/s, 1.4 ps, 1.9%; branch 3 at q = (2/13, 1/13, 1/13), ×24, 90 cm⁻¹, 5.2 km/s, 1.5 ps, 1.9%; branch 1 at q = (1/13, 1/13, 0), ×12, 28 cm⁻¹, 3.1 km/s, 6.1 ps, 1.9%; branch 2 at q = (1/13, 0, 0), ×6, 20 cm⁻¹, 3.1 km/s, 10 ps, 1.8%. The modes nearest Γ also stand for the longer waves that the mesh misses, so their shares, and those of the lowest frequencies, depend on the mesh. The four-phonon rates are sampled at random, so the lifetime and share of a mode that is scattered mostly that way can be far off.", "It would be 61% higher without four-phonon scattering, the same with one isotope of each element, and 1% higher by relaxation times. Tunnelling between modes gives 21% of it, or 0.46 W/(m K), which is left out of the shares of the heat above. Our own correction for the longest sound waves, which phono3py's mesh samples poorly, gives 7% of the conductivity. In grains of 100 nm, whose walls scatter every phonon, it is 2.06 W/(m K), or 93% as much. That includes 0.46 W/(m K) of tunnelling, which was calculated again with the walls' scattering added to the modes' widths. Of the heat in those grains, tunnelling aside, half is carried below 106 cm⁻¹ and nine tenths below 271, and the lowest three branches carry 59%. Tunnelling isn't calculated again for the mean values without four-phonon scattering and with one isotope of each element, but is held at 0.46 W/(m K).", "By the fitted force constants, the lowest optical mode at Γ is 139 cm⁻¹, with 75% of its kinetic energy on K, 14% on Ni and 11% on F; and the lowest mode of the waves that double the cell, at R, is 78 cm⁻¹, with 100% of its kinetic energy on F. A mode can be low because its atoms are heavy, so these shares needn't show which atom is held most loosely.", "At 600 K its phonons are strongly damped. Heat then also shifts their frequencies, which is left out, and can change the value by a third or more.", "A separate calculation of its harmonic spectrum, by frozen waves, found no imaginary mode at its own wavevectors.", "The remaining notes are on the crystal's structure and ground state.", "Learned potentials relaxed some other structures of this formula and put them higher, and DFT didn't calculate them, so one may still be lower."]}, "run_times": {"this_property": ["Drawing of randomly displaced supercells: 1 s on 4 vCPUs (AMD EPYC).", "r²SCAN+U single point, 44 runs (spin-polarised): from 8 s (30 atoms, 12 k-points) to 21 s (50 atoms, 12 k-points) on 16 vCPUs (AMD EPYC), summing to 10 min.", "r²SCAN+U single point, 6 runs (30 atoms, 9 k-points, spin-polarised): 16 to 19 s each on 4 vCPUs (AMD EPYC), summing to 1.8 min.", "PBEsol+U single point, 2 runs (10 atoms, spin-polarised): 5 s (4×4×4 k-mesh) and 9 s (7×7×7 k-mesh) on 4 vCPUs (AMD EPYC).", "PBEsol+U relaxation (10 atoms, 4×4×4 k-mesh, spin-polarised, 4 steps): 7 s on 4 vCPUs (AMD EPYC).", "PBEsol+U single point with band energies, 2 runs (10 atoms, 7×7×7 k-mesh, spin-polarised): 9 s (bands at 19 k-points) and 12 s (bands at 34 k-points) on 4 vCPUs (AMD EPYC).", "PBEsol+U DFPT permittivity and Born charges with their ground state (10 atoms, 4×4×4 k-mesh, further k-points of its own for the field's response, spin-polarised): 17 s on 4 vCPUs (AMD EPYC).", "phono3py and FourPhonon, phonon Boltzmann transport with three-phonon scattering and randomly sampled four-phonon processes, after a fit of force constants to given forces (5 atoms, 2,197 three-phonon q-points): 12 min on 16 vCPUs (AMD EPYC).", "Together these used 6.0 vCPU-hours."]}}